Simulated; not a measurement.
{"material": "amorphous Hf₉₀Sr₁₀ oxynitride with 17% N", "family": "amorphous high-κ oxides", "design": {"base": "Hf", "second": "Sr", "second_percent": 10, "third": null, "third_percent": 0, "fourth": null, "fourth_percent": 0, "nitrogen": 17}, "nominal_atomic_percent": {"Hf": 32.71, "N": 10.82, "O": 52.83, "Sr": 3.63}, "method": "One cell of this glass, which learned potentials quenched from the melt and DFT then relaxed. One cell's values scatter about the glass's. Springs kept the hot anions from pairing. So fast a quench leaves more disorder than a real glass has, and the composition may really crystallise or unmix. VASP then calculated the cells in r²SCAN+rVV10 at one k-point, without spin. A cell counts as relaxed if no force is over 0.15 eV/Å. A learned potential proposes how the ions follow a strain or a field, and directions in which it slides are pinned. That can leave one cell's modulus a fifth too high. The moduli are Voigt's averages, an upper bound. Neighbours are counted within 1.32 times the cation's usual distance to its three nearest anions, and their means are over the cations. The mean bond length averages each kind of bond's median. The formation energy is from the elements' crystals and molecules, whose runs had their own cutoff and k-meshes, with no correction. The electrons' responses are plain r²SCAN's. The spectrum is of independent electrons on a finer mesh, with the empty bands raised by HSE06's shift. Tauc's line is fitted where α is 30,000 to 200,000 per cm, and no gap is given where it ends well below the cells' lowest transitions. The index is at 633 nm, from ε∞ in a finite field, with that spectrum's dispersion.", "check_against_measurements": {"summary": "Against measurements on dense films and bulk glasses of oxides and oxynitrides, this method's mean error, and its root-mean-square error in a change, were: density 1% low and 5% (45 cases); Young's modulus 18% low and 21% (29 cases); index 1% high and 3% (34 cases); dielectric constant κ 3% low and 37% (76 cases); Tauc gap 13% low and 23% (31 cases, and 1 with no value). Over amorphous materials of all sorts, they were 1% high and 2% for 50 bond lengths, and 1% high and 13% for 53 coordination numbers. No formation energy or thermal conductivity was compared.", "properties": {"density": {"bar": "met", "least_change_taken_as_resolved": "12%"}, "Young's modulus": {"bar": "missed, with an error in a change of 21% (23% among films), against a bar of 11% and 64% for predicting no change", "least_change_taken_as_resolved": "26%"}, "refractive index": {"bar": "missed, with an error in a change of 4.1% among films, against a bar of 3.5% and 19% for predicting no change", "least_change_taken_as_resolved": "7%"}, "dielectric constant κ": {"bar": "missed, with an error in a change of 37% (45% among films), against a bar of 15% and 90% for predicting no change", "least_change_taken_as_resolved": "57%"}, "Tauc gap": {"bar": "missed, with an error in a change of 23%, against a bar of 9% and 39% for predicting no change", "least_change_taken_as_resolved": "26%"}, "mean bond length": {"bar": "missed, with an error in a change of 2.7% among films, against a bar of 2% and 22% for predicting no change", "least_change_taken_as_resolved": "4%"}, "mean coordination number": {"bar": "missed, with an error in a change of 13% (15% among films), against a bar of 10% and 69% for predicting no change", "least_change_taken_as_resolved": "17%"}}}, "atoms_in_the_cell": {"Hf": 31, "N": 10, "O": 50, "Sr": 3}, "density_g_per_cm3": 9.086, "youngs_modulus_gpa": 140.738, "mean_coordination": 6.265, "mean_bond_length_angstrom": 2.171, "formation_energy_ev_per_atom": -3.344, "static_dielectric_constant": 18.274, "refractive_index": 2.174, "tauc_gap_ev": 4.143, "bulk_modulus_gpa": 132.764, "shear_modulus_gpa": 53.176, "electronic_dielectric_constant": 4.534, "hse06_gap_between_levels_at_gamma_ev": 3.801, "failures": [], "structure_from_the_learned_potential": {"cubic_cell_side_angstrom": 10.759, "positions_angstrom": {"Hf": [[1.115, 3.397, 5.649], [10.07, 10.246, 4.291], [10.102, 8.61, 10.27], [8.335, 2.44, 4.103], [10.558, 6.71, 4.45], [2.431, 1.259, 2.753], [4.609, 3.959, 7.09], [0.316, 3.45, 2.378], [7.159, 10.031, 5.919], [4.157, 1.176, 5.82], [5.121, 3.743, 3.33], [2.496, 9.454, 4.919], [10.219, 5.771, 7.676], [8.822, 1.136, 1.061], [10.332, 8.973, 7.191], [1.143, 6.387, 1.099], [6.371, 9.183, 0.538], [1.355, 0.739, 7.666], [0.079, 3.389, 9.734], [2.501, 6.162, 8.364], [4.271, 9.604, 8.119], [1.214, 0.245, 10.733], [7.881, 8.054, 3.49], [7.309, 8.216, 8.543], [4.644, 7.123, 2.953], [7.531, 5.318, 5.242], [7.094, 4.587, 8.681], [4.882, 5.752, 10.556], [3.213, 8.794, 0.542], [5.532, 0.353, 2.795], [4.801, 6.894, 6.01]], "N": [[2.908, 10.419, 6.683], [0.289, 10.034, 8.791], [0.517, 4.488, 0.59], [3.862, 8.05, 4.634], [3.821, 0.269, 4.092], [9.109, 4.447, 8.786], [6.145, 5.306, 6.818], [3.131, 10.189, 9.622], [6.809, 0.409, 1.041], [0.862, 1.771, 1.444]], "O": [[4.89, 7.757, 0.001], [8.151, 3.507, 5.812], [6.141, 8.389, 6.866], [2.662, 10.575, 1.371], [7.034, 4.27, 3.498], [0.191, 2.372, 7.108], [6.722, 9.777, 3.917], [6.483, 7.068, 4.594], [6.41, 1.866, 3.701], [4.779, 5.252, 1.74], [9.325, 2.029, 10.096], [8.772, 6.188, 3.608], [2.056, 3.037, 3.776], [4.326, 2.13, 2.085], [1.087, 4.689, 8.427], [4.818, 9.288, 1.955], [8.808, 8.872, 5.365], [0.874, 7.305, 7.929], [9.285, 7.557, 8.483], [0.723, 8.313, 5.361], [10.043, 10.354, 0.579], [1.464, 1.824, 9.45], [10.361, 3.014, 4.356], [5.998, 9.609, 9.302], [4.08, 4.688, 9.011], [0.705, 5.685, 3.0], [6.588, 6.458, 9.348], [8.088, 8.671, 10.453], [2.85, 7.353, 2.066], [5.598, 0.276, 6.859], [9.023, 3.035, 2.07], [10.055, 6.909, 0.553], [8.377, 0.801, 5.419], [6.376, 4.233, 10.569], [6.048, 2.884, 8.183], [2.783, 2.437, 6.751], [1.218, 8.569, 0.325], [8.338, 9.84, 7.649], [6.791, 7.564, 1.897], [0.081, 10.68, 6.195], [1.214, 10.623, 3.747], [4.568, 5.494, 4.226], [3.314, 5.45, 6.603], [9.094, 6.336, 6.093], [4.784, 3.066, 5.26], [2.725, 6.425, 10.382], [9.137, 0.691, 3.041], [3.828, 7.666, 7.799], [9.877, 8.504, 3.172], [0.554, 5.284, 5.837]], "Sr": [[8.261, 5.291, 1.231], [5.152, 2.008, 10.367], [8.629, 1.77, 7.644]]}}, "structure_relaxed_by_dft": {"cubic_cell_side_angstrom": 10.717, "positions_angstrom": {"Hf": [[1.112, 3.318, 5.668], [10.092, 10.117, 4.224], [10.059, 8.609, 10.195], [8.296, 2.301, 4.18], [10.491, 6.597, 4.425], [2.419, 1.248, 2.747], [4.462, 3.935, 7.099], [0.288, 3.448, 2.415], [7.149, 10.119, 5.764], [4.375, 1.211, 5.735], [4.834, 3.933, 3.303], [2.457, 9.487, 4.944], [10.13, 5.759, 7.64], [8.812, 1.181, 1.091], [10.303, 8.96, 7.11], [1.171, 6.392, 1.106], [6.39, 9.191, 0.536], [1.511, 0.685, 7.689], [0.137, 3.4, 9.674], [2.469, 6.227, 8.324], [4.326, 9.592, 8.026], [1.146, 0.286, 10.706], [7.853, 7.894, 3.482], [7.289, 8.247, 8.434], [4.593, 7.254, 2.929], [7.447, 5.173, 5.212], [7.013, 4.568, 8.609], [4.875, 5.824, 10.481], [3.194, 8.884, 0.49], [5.533, 0.32, 2.883], [4.758, 6.877, 5.965]], "N": [[3.064, 10.462, 6.629], [0.245, 10.044, 8.72], [0.59, 4.46, 0.607], [3.892, 8.158, 4.638], [3.763, 0.292, 4.067], [9.041, 4.449, 8.771], [6.065, 5.263, 6.768], [3.045, 10.166, 9.447], [6.782, 0.487, 1.118], [0.754, 1.727, 1.507]], "O": [[4.86, 7.828, 10.717], [8.108, 3.391, 5.857], [6.139, 8.395, 6.759], [2.821, 0.066, 1.188], [6.804, 3.936, 3.573], [0.245, 2.3, 7.151], [6.677, 9.529, 3.837], [6.409, 6.886, 4.515], [6.364, 1.214, 4.518], [4.717, 5.359, 1.719], [9.341, 2.058, 10.078], [8.702, 5.978, 3.557], [2.045, 3.062, 3.734], [4.424, 2.17, 2.218], [1.063, 4.728, 8.394], [4.801, 9.324, 1.958], [8.778, 8.815, 5.303], [0.847, 7.327, 7.842], [9.245, 7.55, 8.407], [0.698, 8.205, 5.264], [9.941, 10.329, 0.547], [1.522, 1.856, 9.456], [10.307, 2.878, 4.394], [6.011, 9.613, 9.284], [4.01, 4.746, 8.995], [0.738, 5.635, 2.99], [6.542, 6.467, 9.261], [8.063, 8.624, 10.385], [2.8, 7.466, 2.05], [5.686, 0.262, 6.937], [8.94, 3.029, 2.154], [10.08, 6.867, 0.456], [8.7, 0.7, 5.452], [6.305, 4.259, 10.517], [5.914, 2.87, 8.171], [2.865, 2.428, 6.734], [1.198, 8.719, 0.347], [8.321, 9.819, 7.559], [6.778, 7.531, 1.839], [0.422, 10.532, 6.057], [1.24, 10.459, 3.535], [4.305, 5.628, 4.193], [3.241, 5.459, 6.578], [8.986, 6.243, 6.048], [4.694, 3.167, 5.187], [2.695, 6.518, 10.339], [9.036, 0.593, 3.031], [3.853, 7.644, 7.761], [9.831, 8.338, 3.115], [0.49, 5.18, 5.818]], "Sr": [[8.259, 5.274, 1.109], [5.035, 2.02, 10.397], [8.624, 1.678, 7.713]]}}, "run_times": ["melt and quench on the learned potential PET-MAD-S 1.6 (with VASP's single points, to correct its pressure), 6 runs (94 to 105 atoms): 4,491 to 6,882 s each on 4 vCPUs (AMD EPYC, Intel Xeon).", "r²SCAN+rVV10 relaxation in VASP, 6 runs (94 to 105 atoms): 573 to 1,753 s each on 16 vCPUs (AMD EPYC).", "r²SCAN response to a field in VASP, 4 runs (94 to 105 atoms): 1,580 to 2,645 s each on 16 vCPUs (AMD EPYC).", "r²SCAN+rVV10 force constants in VASP, 4 runs (94 to 105 atoms): 558 to 1,086 s each on 16 vCPUs (AMD EPYC).", "r²SCAN+rVV10 elastic constants in VASP, 6 runs (94 to 105 atoms): 1,043 to 2,188 s each on 16 vCPUs (AMD EPYC, Intel Xeon).", "HSE06 levels in VASP, 4 runs (94 to 105 atoms): 265 to 453 s each on 16 vCPUs (AMD EPYC).", "r²SCAN optical spectrum in VASP, 4 runs (94 to 105 atoms): 902 to 973 s each on 16 vCPUs (AMD EPYC)."]}